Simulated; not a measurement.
{"material": "amorphous Si₅₁Al₃₈P₁₁ oxide", "nominal_atomic_percent": {"Al": 13.26, "O": 65.1, "P": 3.84, "Si": 17.8}, "how_its_cells_were_made": "The learned potential PET-MAD-S 1.6 cooled 6 melts of about 101 atoms (starting temperature 4100 to 4500 K) at 90 to 98 K/ps, with its pressure corrected to DFT's, to 45% of their starting temperature, and then to 300 K in a few ps. VASP, in r²SCAN+rVV10 without spin, then relaxed each glass's atoms and volume at 0 K. Springs kept the hot anions from pairing. So fast a quench leaves more disorder than a real glass has, and the composition may really crystallise or unmix.", "cell": "Number 6 of 6. One cell's values scatter about the glass's.", "atoms_in_the_cell": {"Al": 14, "O": 67, "P": 4, "Si": 18}, "structure": {"method": "A learned potential's quench, last relaxed in r²SCAN+rVV10 by our DFT code.", "cubic_cell_side_angstrom": 11.226, "positions_angstrom": {"Al": [[1.2, 2.32, 10.62], [6.61, 4.75, 3.3], [10.9, 1.76, 5.45], [5.44, 9.15, 2.5], [10.42, 10.71, 1.47], [1.25, 6.24, 2.81], [1.15, 9.6, 10.38], [5.59, 8.79, 7.75], [9.6, 6.05, 4.65], [3.9, 4.73, 3.56], [5.06, 3.22, 10.57], [10.16, 7.54, 2.39], [6.02, 2.28, 2.19], [4.78, 0.2, 0.39]], "O": [[3.91, 8.39, 2.67], [3.61, 0.21, 1.69], [9.81, 3.51, 1.91], [2.23, 5.98, 11.06], [0.53, 7.14, 1.42], [8.38, 4.95, 3.89], [4.07, 2.45, 9.37], [8.04, 10.08, 10.82], [9.7, 2.61, 4.44], [9.49, 6.42, 8.4], [9.73, 5.24, 6.14], [10.72, 10.17, 10.96], [8.37, 10.46, 3.95], [6.8, 0.81, 5.38], [9.95, 9.23, 2.17], [5.36, 5.75, 4.35], [3.97, 2.88, 6.7], [5.72, 9.89, 0.75], [6.49, 0.74, 2.75], [2.69, 5.21, 2.29], [10.8, 5.83, 10.67], [9.08, 9.49, 6.21], [5.74, 9.94, 4.01], [2.87, 4.39, 4.87], [1.83, 7.36, 3.93], [10.83, 6.01, 3.39], [8.78, 6.79, 1.6], [0.95, 0.97, 4.57], [2.03, 3.41, 0.43], [7.99, 0.32, 7.58], [8.28, 2.86, 11.01], [11.08, 4.41, 8.29], [1.9, 10.39, 9.02], [4.31, 5.56, 6.71], [4.4, 4.5, 0.3], [10.33, 0.6, 6.61], [10.98, 9.85, 4.49], [0.86, 7.96, 10.0], [5.98, 10.27, 6.88], [5.11, 3.63, 2.98], [3.94, 7.85, 5.26], [6.01, 7.47, 6.69], [9.31, 7.78, 4.24], [1.57, 0.75, 0.04], [6.82, 8.05, 2.59], [1.39, 2.52, 8.83], [9.57, 0.97, 1.33], [8.6, 3.92, 8.36], [6.34, 3.81, 9.63], [9.75, 10.05, 8.64], [2.12, 4.51, 7.48], [3.52, 0.47, 7.71], [2.39, 9.9, 4.28], [3.91, 9.24, 8.15], [6.57, 5.69, 1.8], [4.2, 10.96, 10.0], [5.9, 1.48, 7.63], [6.27, 8.92, 9.33], [2.16, 9.56, 0.54], [8.26, 5.44, 10.46], [7.44, 3.14, 2.82], [9.3, 7.99, 10.36], [5.45, 1.87, 0.53], [0.57, 2.9, 6.45], [6.83, 7.6, 0.19], [10.76, 2.6, 10.78], [0.89, 10.94, 2.32]], "P": [[6.65, 0.38, 6.86], [7.28, 7.01, 1.56], [3.39, 10.53, 8.75], [0.96, 3.5, 7.77]], "Si": [[9.63, 2.45, 0.64], [3.03, 8.41, 4.02], [6.86, 11.06, 4.0], [2.15, 11.02, 1.18], [4.97, 6.7, 5.74], [9.42, 9.39, 4.6], [2.87, 4.73, 0.63], [1.03, 10.72, 4.02], [3.33, 4.33, 6.4], [9.65, 4.98, 7.7], [9.43, 9.57, 10.14], [0.83, 6.77, 11.04], [4.32, 1.89, 7.92], [9.4, 10.72, 7.22], [8.99, 3.45, 3.3], [6.7, 9.13, 10.83], [9.45, 6.43, 10.01], [7.89, 3.96, 9.87]]}}, "density": {"method": "The volume that VASP's r²SCAN+rVV10 gave after the learned potential's quench.", "known_error": "It was 4% from the measured density (root mean square) in 45 oxide glasses and dense films.", "g_per_cm3": 2.44}, "thermal_conductivity": {"method": "Calculated by the harmonic theory of Allen and Feldman, in r²SCAN+rVV10 without spin, by our plane-wave PAW DFT code. That relaxed the cell's atoms again at its volume, to 0.003 eV/Å, and found its force constants by perturbation theory, at 500 eV and Γ. They were interpolated to 4×4×4 wavevectors, with the long-ranged forces of the Born charges. A mode's diffusivity sums its couplings to the others by the heat flux, and we gave that sum's delta function a Gaussian's standard deviation of 1.5 meV, which is four spacings of the lower half of the modes. The modes have Bose–Einstein statistics, and the structure is frozen at every temperature. Anharmonicity, the long free paths of sound waves, any electrons' heat and a film's interfaces are left out.", "known_error": "It usually reads low, and it failed its check on films. For about 55 bulk oxide glasses at room temperature, it gave a median 0.8 of the measured value, and 0.65 to 1.1 for eight in ten. About a quarter of those were measured as diffusivities, which we multiplied by our own heat capacities. For 19 oxide and nitride films the median was 0.8 too, but that range was 0.5 to 1.6, and it predicted the changes between one laboratory's films no better than assuming none. In–Zn and In–Ga–Zn oxides read 0.45 to 0.75, and no oxide of Hf or Zr could be checked. Other temperatures are nearly unchecked, and the cold values can be much lower still, as Si₃N₄'s was at 100 K.", "at_300_k_w_per_m_k": 0.942, "along_x_y_and_z_at_300_k_w_per_m_k": [0.961, 0.894, 0.971], "by_temperature_w_per_m_k": {"100 K": 0.457, "150 K": 0.643, "200 K": 0.774, "250 K": 0.87, "300 K": 0.942, "400 K": 1.04, "500 K": 1.1, "600 K": 1.14}}, "dielectric_response": {"method": "Perturbation theory in r²SCAN+rVV10 by our DFT code, on a shifted 2×2×2 mesh, with the ions' part from the harmonic modes at Γ. One soft mode can dominate that part in a cell.", "known_error": "These weren't themselves checked against measurements. In 356 oxide cells both constants were a median 2% above those of a method in VASP, whose static constant erred by about 25% against measured oxides. That one was 1.6 to 1.8 times too high for five of nine films with much La or Zr, and only 0.4 to 0.6 of the four highest measured constants, those of Nb₂O₅, SrTa₂O₆, LaLuO₃ and a bismuth borate.", "electronic_dielectric_constant": 2.3, "static_dielectric_constant": 4.72, "mean_born_charges_e": {"Al": 2.72, "O": -1.63, "P": 3.5, "Si": 3.17}}, "run_times": ["r²SCAN+rVV10 relaxation, perturbation theory with a field and Allen–Feldman sums in our DFT code (103 atoms): 414 s on 16 vCPUs (AMD EPYC)."]}